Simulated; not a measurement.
{"molecule": "NH2I", "what": "The cross section and rate for the ionisation of iodoamine by electrons, with its polarisability, in the gas", "formula": "H2IN", "about": "Each species is calculated as one molecule in vacuum, in its lowest form found. Molecules are chosen to fill series, and some have never been made.", "series": ["The ions of MH2I, in the gas", "The ions of NH2X, in the gas", "The ions of NH₃₋ₙIₙ, in the gas"], "method": {"structure": "The lowest form found of the neutral, a singlet, from starts that the learned potential OrbMol-v2 proposed. It was relaxed in ωB97X-D3(BJ), in PySCF.", "cross_section": "The binary-encounter-Bethe (BEB) model of Kim and Rudd (Phys. Rev. A 50, 3954), a formula with no fitted constant, on the binding and kinetic energies of Hartree–Fock orbitals from PySCF 2.15.1. Those are in def2-TZVP. The level with the largest share (92%) of the orbital that ωB97X-D3(BJ)'s ion lacks is moved to ωB97M-V's vertical ionisation energy, as is any that lies above that, and the others keep Hartree–Fock's energies, which are often too deep. The rates depend strongly on those levels, so they're rougher than the peak. It's the total over all the ions that a collision gives, but leaves out excitation followed by autoionisation. Orbitals of like energies are listed together. Atoms beyond Ne have that basis uncontracted, and SBKJC core potentials, after Huo and Kim (Chem. Phys. Lett. 319, 576). Ionisation from those cores is left out.", "on_G₀W₀'s_levels": "The same sum, on ωB97X-D3(BJ)'s orbitals in that basis, with their binding energies from PySCF's G₀W₀ (density-fitted, by analytic continuation), and with no level moved. Each estimates a band of the photoelectron spectrum, without spin–orbit coupling, though beyond about 20 eV a real band often breaks up into satellites. Levels that DFT puts deeper than 40 eV only keep DFT's energies, and are marked so. A level's make-up is Löwdin's, in the free atoms' orbitals.", "dipole_and_polarisability": "ωB97M-V without its VV10 term, in PySCF, with all electrons in x2c-TZVPPall and diffuse functions. The polarisability is the electronic part alone, from the dipole in small static fields."}, "checks_against_measurements": ["On 13 measured peak cross sections of main-group molecules (etchants, CO2 and halides of Si, Ga, Ge and Sn), BEB on Hartree–Fock's levels is off by a mean of 1.54 Å² (20.6%), and it misses the limits that were set beforehand (20% in values, 50% in their differences, and 85% of those with the right sign). Its mean signed error is -9.8%, and its largest is 3.71 Å². Its differences between related molecules are 38% off, and 10 of the 11 that are clearly not zero have the right sign. On those 13, BEB on G₀W₀'s levels is off by 22.7%, and misses the limits too. On 7 more (alcohols, oxides of nitrogen and C2H2), which are too few to judge, the two are off by 12.5% and 20.6%, or 16.1% and 19.5% with a rough value for SiMe4.", "The rates, and the cross sections away from the peak, aren't checked.", "On 240 measured photoelectron bands up to 20 eV, of 50 small closed-shell molecules with no metal (matched in order), G₀W₀ is off by a mean of 0.24 eV (1.6%) and at most 1.0 eV, which passes the limit of 3% that was set beforehand. On 58 measured first bands of closed shells, many with heavy atoms, G₀W₀ is off by a mean of 0.15 eV (1.3%) and at most 0.5 eV, which passes the limit of 3% that was set beforehand. Radicals' aren't checked.", "On 16 measured polarisabilities (of hydrides, halides, three metallocenes and OsO4), ωB97M-V is off by a mean of 0.31 Å³ (3.6%), which passes the limit of 6% that was set beforehand, as do its trends. It had no case like this one, so this counts as unchecked."], "vertical_ionisation_energy_eV": {"ωB97M-V": 9.31, "PBE0-D3(BJ)": 9.23, "r²SCAN-D4": 9.14, "B2GP-PLYP-D3(BJ)": 9.24, "CCSD(T)": 9.29}, "Hartree–Fock_orbitals_[binding_eV,kinetic_eV,electrons]": [[9.6, 20.4, 2, "moved to the ionisation energy"], [10.2, 14.5, 2], [12.9, 31.5, 2], [15.0, 33.4, 2], [18.4, 35.2, 2], [23.7, 16.2, 2], [31.9, 45.6, 2], [424.6, 602.1, 2]], "BEB_cross_section_Å²": {"10 eV": 0.138, "12 eV": 0.887, "15 eV": 2.09, "20 eV": 3.9, "30 eV": 6.12, "50 eV": 7.62, "70 eV": 7.71, "100 eV": 7.23, "200 eV": 5.46, "500 eV": 3.08, "1000 eV": 1.84}, "its_peak": {"eV": 62, "Å²": 7.75}, "BEB_rate_coefficient_for_Maxwellian_electrons_m³_per_s": {"kT = 2 eV": {"value": 4e-16, "with_the_methods'_highest_and_lowest_ionisation_energies": [4e-16, 4.3e-16]}, "kT = 3 eV": {"value": 2.7e-15, "with_the_methods'_highest_and_lowest_ionisation_energies": [2.7e-15, 2.9e-15]}, "kT = 5 eV": {"value": 1.5e-14, "with_the_methods'_highest_and_lowest_ionisation_energies": [1.5e-14, 1.5e-14]}, "kT = 10 eV": {"value": 6.5e-14, "with_the_methods'_highest_and_lowest_ionisation_energies": [6.5e-14, 6.7e-14]}}, "on_G₀W₀'s_levels": {"G₀W₀_levels_[binding_eV,kinetic_eV,electrons,make-up]": [[9.4, 24.8, 2, "72% I 5p, 25% N 2p"], [10.1, 15.0, 2, "97% I 5p"], [12.0, 31.1, 2, "58% N 2p, 36% I 5p"], [14.2, 31.6, 2, "52% N 2p, 31% I 5p"], [17.2, 35.5, 2, "64% N 2p, 31% H 1s"], [21.3, 18.0, 2, "78% I 5s"], [27.7, 44.8, 2, "57% N 2s, 25% H 1s"], [393.1, 601.5, 2, "100% N 1s", "DFT's"]], "BEB_cross_section_Å²": {"10 eV": 0.112, "12 eV": 0.847, "15 eV": 2.15, "20 eV": 4.05, "30 eV": 6.45, "50 eV": 8.05, "70 eV": 8.15, "100 eV": 7.64, "200 eV": 5.77, "500 eV": 3.26, "1000 eV": 1.94}, "its_peak": {"eV": 62, "Å²": 8.19}, "BEB_rate_coefficient_for_Maxwellian_electrons_m³_per_s": {"kT = 2 eV": 4e-16, "kT = 3 eV": 2.8e-15, "kT = 5 eV": 1.5e-14, "kT = 10 eV": 6.9e-14}, "agreement": "Its first level, at 9.37 eV, is within 1% of ωB97M-V's vertical ionisation energy without its spin–orbit shift. Its peak is 6% above that on Hartree–Fock's levels, and its rate at kT = 3 eV is 2% above theirs."}, "in_ωB97M-V": {"dipole_moment_D": 1.5, "mean_polarisability_Å³": 6.79}, "atoms_in_ωB97X-D3(BJ)_Å": "N 0.000 0.000 0.000; H -0.053 0.653 0.776; H -0.235 -0.911 0.382; I -1.563 0.493 -1.228", "run_times": ["ωB97X-D3(BJ) relaxations of a neutral species, with its vibrations, and its single points in four functionals and with spin–orbit coupling, and its ions at that structure, its Hartree–Fock orbitals and its dipole in small fields, in PySCF (4 atoms): 95 s on 4 vCPUs (AMD EPYC).", "ωB97X-D3(BJ) single points of a neutral and its cation, with the neutral's Hartree–Fock orbitals and G0W0 levels, in PySCF (4 atoms): 17 s on 4 vCPUs (AMD EPYC)."]}